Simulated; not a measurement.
{"formula": "CaAgF6", "space_group": "P-1", "property": "infrared spectrum", "method": {"name": "r²SCAN, from the harmonic vibrations at Γ and the Born charges, with those charges from Berry phases, and with the electronic permittivity in HSE06", "program": "dft", "known_error": "In our tests of r²SCAN on 200 measured infrared and Raman lines of 41 crystals, half of the frequencies were within 1.6% and nine in ten within 7%, soft ones worst, but no intensity was compared with a measurement; none of those tests was on a magnet."}, "notes": ["In our tests HSE06's electronic permittivity was 5% below the measured one in MnO, and 7 to 25% below PBEsol+U's in four oxides.", "By symmetry, the optical modes are 9Ag, seen in Raman spectra alone; and 12Au, seen in infrared spectra alone.", "Only a few kinds of bond are examined in naming a mode's motion, so it may also stretch others.", "The lines are at their harmonic, transverse frequencies. Stability away from Γ wasn't calculated. Intensities are areas, averaged over directions and for a mole of the formula as it's written. A relative one has the largest as 100, and is null where symmetry forbids the line. Only the main shares of the kinetic energy are given.", "The remaining notes are on the crystal's structure and ground state.", "r²SCAN can choose the wrong magnetic order, or give one to a crystal that really has none."], "caution": "Some of these results are doubtful; see the notes after them.", "values": {"infrared_active_lines": 12, "strongest_line_cm-1": 361, "its_intensity_km_per_mol": 576, "total_intensity_km_per_mol": 2269, "highest_polar_longitudinal_frequency_cm-1": 648, "lines": [{"frequency_cm-1": 90, "symmetry": "Ag", "relative_intensity": null, "raman_active": true, "kinetic_energy": "F 100%", "motion": "turns AgF₆ groups"}, {"frequency_cm-1": 116, "symmetry": "Ag", "relative_intensity": null, "raman_active": true, "kinetic_energy": "F 100%", "motion": "turns AgF₆ groups"}, {"frequency_cm-1": 124, "symmetry": "Au", "relative_intensity": 19, "raman_active": false, "kinetic_energy": "Ca 75%"}, {"frequency_cm-1": 152, "symmetry": "Au", "relative_intensity": 8, "raman_active": false, "kinetic_energy": "F 89%", "motion": "bends AgF₆ groups"}, {"frequency_cm-1": 180, "symmetry": "Au", "relative_intensity": 44, "raman_active": false, "kinetic_energy": "Ca 52%, F 46%"}, {"frequency_cm-1": 189, "symmetry": "Ag", "relative_intensity": null, "raman_active": true, "kinetic_energy": "F 100%", "motion": "bends AgF₆ groups"}, {"frequency_cm-1": 207, "symmetry": "Au", "relative_intensity": 23, "raman_active": false, "kinetic_energy": "F 52%, Ca 42%"}, {"frequency_cm-1": 209, "symmetry": "Ag", "relative_intensity": null, "raman_active": true, "kinetic_energy": "F 100%", "motion": "turns AgF₆ groups"}, {"frequency_cm-1": 214, "symmetry": "Au", "relative_intensity": 29, "raman_active": false, "kinetic_energy": "F 64%, Ca 22%", "motion": "bends AgF₆ groups"}, {"frequency_cm-1": 236, "symmetry": "Ag", "relative_intensity": null, "raman_active": true, "kinetic_energy": "F 100%", "motion": "bends AgF₆ groups"}, {"frequency_cm-1": 241, "symmetry": "Au", "relative_intensity": 6, "raman_active": false, "kinetic_energy": "F 81%", "motion": "bends AgF₆ groups"}, {"frequency_cm-1": 265, "symmetry": "Au", "relative_intensity": 10, "raman_active": false, "kinetic_energy": "F 69%, Ag 16%, Ca 15%", "motion": "bends AgF₆ groups"}, {"frequency_cm-1": 271, "symmetry": "Ag", "relative_intensity": null, "raman_active": true, "kinetic_energy": "F 100%", "motion": "bends AgF₆ groups"}, {"frequency_cm-1": 278, "symmetry": "Au", "relative_intensity": 22, "raman_active": false, "kinetic_energy": "F 54%, Ca 35%", "motion": "bends AgF₆ groups"}, {"frequency_cm-1": 314, "symmetry": "Au", "relative_intensity": 15, "raman_active": false, "kinetic_energy": "F 80%, Ag 18%", "motion": "bends AgF₆ groups"}, {"frequency_cm-1": 361, "symmetry": "Au", "relative_intensity": 100, "raman_active": false, "kinetic_energy": "F 74%, Ag 25%", "motion": "stretches Ag–F antisymmetrically"}, {"frequency_cm-1": 374, "symmetry": "Ag", "relative_intensity": null, "raman_active": true, "kinetic_energy": "F 100%", "motion": "stretches Ag–F antisymmetrically"}, {"frequency_cm-1": 441, "symmetry": "Ag", "relative_intensity": null, "raman_active": true, "kinetic_energy": "F 100%", "motion": "stretches Ag–F antisymmetrically"}, {"frequency_cm-1": 536, "symmetry": "Ag", "relative_intensity": null, "raman_active": true, "kinetic_energy": "F 100%", "motion": "stretches Ag–F"}, {"frequency_cm-1": 577, "symmetry": "Au", "relative_intensity": 81, "raman_active": false, "kinetic_energy": "F 74%, Ag 26%", "motion": "stretches Ag–F antisymmetrically"}, {"frequency_cm-1": 605, "symmetry": "Au", "relative_intensity": 37, "raman_active": false, "kinetic_energy": "F 74%, Ag 26%", "motion": "stretches Ag–F antisymmetrically"}]}, "structure": {"cell": {"a": 4.275, "b": 5.559, "c": 5.258, "alpha": 97.32, "beta": 101.73, "gamma": 111.82}, "sites": [["Ag", "1a", 0, 0, 0], ["Ca", "1g", 0, 0.5, 0.5], ["F", "2i", 0.2595, 0.9462, 0.7589], ["F", "2i", 0.0771, 0.7378, 0.1805], ["F", "2i", 0.38, 0.3412, 0.2926]], "relaxed_in": "r²SCAN", "starting_structure": "a calculated one from the Alexandria database"}, "ground_state": {"method": "r²SCAN", "program": "dft", "energy_above_hull_meV_per_atom": 37, "magnetic_order": "antiferromagnetic"}, "notes_on_the_results": {"notes": ["The second strongest line, at 577 cm⁻¹, is 81% as strong as the strongest, so a small error could make them change places.", "The Born charges, as means over directions and each element's atoms, are 2.69 for Ag, 3.04 for Ca and −0.95 for F. A line's dipole needn't follow from the mean Born charges, since their principal values run from 2.40 to 3.77 for Ca and from −2.43 to −0.29 for F.", "The remaining notes are on the crystal's structure and ground state.", "The crystal's relaxation moved far from the starting structure.", "Without a U, the gap in r²SCAN of a compound with moments on an open d shell can be several times too narrow."]}, "run_times": {"this_property": ["r²SCAN finite-difference Γ-point phonons with their ground state (16 atoms, 120 k-points, spin-polarised): 5.4 min on 16 vCPUs (Intel Xeon).", "r²SCAN single point with Berry-phase polarisation, 25 runs (16 atoms, 252 k-points, spin-polarised): 13 to 55 s each on 16 vCPUs, summing to 13 min.", "HSE06 single point (16 atoms, 36 k-points, spin-polarised): 20 s on 16 vCPUs (AMD EPYC).", "HSE06 DFPT permittivity and Born charges with their ground state (16 atoms, 36 k-points, further k-points of its own for the field's response, spin-polarised): 4.5 min on 32 vCPUs (Intel Xeon).", "Together these used 7.4 vCPU-hours."]}}